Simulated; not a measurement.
{"formula": "FePt4ZnGa2", "space_group": "P4/mmm", "property": "electric field gradients and quadrupole couplings", "method": {"name": "r²SCAN", "program": "dft", "known_error": "These runs use the DFT code's usual PAW data, as the ground state did."}, "notes": ["The gradients are for atoms at rest. Vzz is the tensor's principal value of largest size. A coupling is the size of eQVzz/h, for the isotope's tabulated quadrupole moment Q (Stone, IAEA, INDC(NDS)-0833, 2021). A site's number counts its element's sites in the structure's order.", "Spin–orbit coupling is left out, which can move the gradients at and beside Pt. In our tests it moved some heavy elements' by next to nothing, and Bi's in Bi₂Se₃ by over half.", "We haven't compared a gradient at Pt with measurement, so the known error doesn't cover it.", "The gradients are those of the magnetic state, whose order, uneven filling of the orbitals or slight distortion can give a site a gradient or an asymmetry that the structure's symmetry forbids. Where it makes a site's atoms differ, the largest is given. An NQR line leaves out the hyperfine field of that order, which would split it.", "The remaining notes are on the crystal's structure and ground state.", "r²SCAN puts the magnetic metals Cr, Fe and Co too low in energy beside many of their compounds, so one that has been made can seem unstable, most of all where that element is among its competing phases.", "r²SCAN can give a metal moments that are too large, or that the real one lacks, and can choose the wrong order."], "caution": "Some of these results are doubtful; see the notes after them.", "values": {"sites": {"Fe": {"Vzz_1e21_V_per_m2": null}, "Pt": {"Vzz_1e21_V_per_m2": -12.8, "asymmetry": 0.34, "Vzz_axis": "along c (towards a neighbouring Pt)"}, "Zn": {"Vzz_1e21_V_per_m2": 1.33, "asymmetry": 0.0, "isotope": "67Zn", "quadrupole_coupling_size_MHz": 3.93, "highest_NQR_line_MHz": 1.18}, "Ga1": {"Vzz_1e21_V_per_m2": -1.2, "asymmetry": 0.0, "isotope": "69Ga", "quadrupole_coupling_size_MHz": 4.97, "highest_NQR_line_MHz": 2.48}, "Ga2": {"Vzz_1e21_V_per_m2": 2.11, "asymmetry": 0.0, "isotope": "69Ga", "quadrupole_coupling_size_MHz": 8.71, "highest_NQR_line_MHz": 4.36}}}, "structure": {"cell": {"a": 4.544, "c": 5.597}, "sites": [["Fe", "1a", 0, 0, 0], ["Pt", "4i", 0, 0.5, 0.2476], ["Zn", "1d", 0.5, 0.5, 0.5], ["Ga", "1b", 0, 0, 0.5], ["Ga", "1c", 0.5, 0.5, 0]], "relaxed_in": "r²SCAN", "starting_structure": "a calculated one from the Open Quantum Materials Database"}, "ground_state": {"method": "r²SCAN", "program": "dft", "energy_above_hull_meV_per_atom": 69, "magnetic_order": "antiferromagnetic"}, "notes_on_the_results": {"notes": ["In 10²¹ V/m², Vzz comes out as +0.05 (asymmetry 0.00) at Fe. That isn't given as a value, since it changes much with the k-points.", "By Löwdin's projections in the DFT code, Pt's d orbitals hold 9.12 electrons, and dxy + dx²−y² − (dxz + dyz)/2 − dz² is +0.09, with z along the axis of Vzz. These counts move charge from anions to cations, so they compare only between sites with like neighbours, and to about 0.03 electron. A positive imbalance makes Vzz more positive, but uneven p orbitals, which aren't counted, often outweigh it.", "The gradient at Pt is what is left of large parts that cancel.", "At Zn, Ga1 and Ga2, a coarser mesh of k-points may change the gradient by up to a quarter, or by 0.04 × 10²¹ V/m² where it is small."]}, "run_times": {"this_property": ["r²SCAN single point with electric field gradients (16 atoms, 784 k-points, spin-polarised): 34 s on 16 vCPUs (Intel Xeon).", "r²SCAN single point with electric field gradients on a coarser k-mesh as a check (16 atoms, 384 k-points, spin-polarised): 1.9 min on 4 vCPUs (Intel Xeon).", "r²SCAN single point (16 atoms, 384 k-points, spin-polarised): 27 s on 16 vCPUs (AMD EPYC).", "Together these used 24 vCPU-minutes."]}}